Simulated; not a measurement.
{"formula": "Li2(BH4)(NH2)", "space_group": "R-3", "property": "large polarons", "method": {"name": "r²SCAN, by Fröhlich's model and Feynman's solution of it, from the band masses, the Born charges and the vibrations at Γ", "program": "dft", "known_error": "In our tests on six simple semiconductors and halides, the electrons' coupling lay within 20% of the value that follows from measurements in five (listed by Devreese, arXiv:cond-mat/0004497) and was half of it in CuCl (whose measured phonon we took from memory), and holes, edges of d or f bands and compounds of Pb, Bi or Po weren't tested."}, "notes": ["Masses are in electron masses, at the polar phonons' energy from each band edge, and α is the Fröhlich coupling. The model leaves out short-range forces, which can trap a carrier whatever its α.", "Here k is in the reciprocal vectors of the cell that is given.", "The remaining notes are on the crystal's structure and ground state.", "The gap in r²SCAN is typically 20 to 30% too narrow, by our tests."], "structure": {"cell": {"a": 14.282, "c": 8.998}, "sites": [["Li", "18f", 0.0316, 0.1483, 0.0831], ["Li", "18f", 0.0455, 0.6045, 0.8872], ["B", "18f", 0.0094, 0.4198, 0.844], ["N", "18f", 0.0292, 0.1566, 0.8537], ["H", "18f", 0.0082, 0.7249, 0.8898], ["H", "18f", 0.0096, 0.5253, 0.2412], ["H", "18f", 0.0141, 0.7568, 0.4412], ["H", "18f", 0.0366, 0.1309, 0.7508], ["H", "18f", 0.0679, 0.4745, 0.946], ["H", "18f", 0.0892, 0.2357, 0.8526]], "relaxed_in": "r²SCAN", "starting_structure": "a calculated one from the Materials Project"}, "values": {"electron_frohlich_coupling": 3.15, "electron_polaron_binding_meV": 195, "electron_polaron_mass_m_e": 1.6, "hole_frohlich_coupling": null, "hole_polaron_binding_meV": null, "hole_polaron_mass_m_e": null, "mean_longitudinal_polar_phonon_meV": 59}, "ground_state": {"method": "r²SCAN", "program": "dft", "energy_above_hull_meV_per_atom": 17, "magnetic_order": "none"}, "notes_on_the_results": {"notes": ["ε∞ is 2.33 and ε₀ is 4.93, and 1/ε∞ − 1/ε₀, as a mean over directions, is 0.226. The longitudinal polar modes that screen most lie between 32 and 90 meV.", "Electrons, at Γ: the conductivity mass is 0.82, and α uses ⟨√m⟩² = 0.80. Summed over the polar modes, α is 3.15, and with a mean phonon of 59 meV the length √(ħ/2mω) is 9.0 Å. The polaron is bound by 195 meV, and its mass is 1.6.", "Holes, at a point near k = (0.53, −0.47, 0.6): the conductivity mass is 29, and α uses ⟨√m⟩² = 22. Summed over the polar modes, α is 16.60, and with a mean phonon of 59 meV the length √(ħ/2mω) is 1.7 Å. The polaron is bound by 1890 meV, and its mass is 40000. By direction and band, the masses run from about 7.3 to 50 or more, so one mass stands for them only roughly. The polaron's binding and mass are unsure, since so strongly coupled a carrier may well trap itself and hop, which a large polaron's model doesn't describe. None of these numbers for the holes counts as a value, since in some directions their band turns back short of the energy at which its mass is fitted, so that the fitted masses jump from one direction to the next.", "Each band within 0.12 eV of an edge is calculated out to 0.4 Å⁻¹ from it, and interpolated smoothly between the calculated directions. The conductivity mass is from the carriers' mean squared speed in those bands, by Boltzmann's weights. Their kT is set to two fifths of the phonons' energy, so that a parabolic band's current would be carried at that energy.", "For the coupling and the range of masses, a band is taken as a parabola in each direction, which understates α and the polaron's mass where it flattens further out. Where it doesn't reach the phonons' energy, the parabola is fitted where it comes nearest to that, and is rough. In the coupling, a split-off band counts by its Boltzmann factor at 300 K, or is left out if it's over 0.04 eV away and flat in some direction. A polaron's mass is the conductivity mass times the factor that Feynman's whole solution gives for the ellipsoid that best fits its band."]}, "run_times": {"this_property": ["r²SCAN DFPT Γ-point phonons, permittivity and Born charges with their ground state (60 atoms, 3×3×3 k-mesh, further k-points of its own for the field's response): 2.3 min on 16 vCPUs (Intel Xeon).", "r²SCAN single point with band energies, 3 runs (60 atoms, 3×3×3 k-mesh): from 7 s (bands at 1 k-point) to 32 s (bands at 77 k-points) on 16 vCPUs, summing to 65 s.", "Together these used 55 vCPU-minutes."]}}